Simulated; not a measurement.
{"formula": "C10H16N4O5", "space_group": "C2/c", "property": "band gap", "method": {"name": "HSE06, without phonons or spin–orbit coupling, but for the values that name the coupling", "program": "dft", "known_error": "In our tests on crystals of molecules or rare-gas atoms, HSE06's gap was 2 to 4.6 eV narrower than our G₀W₀'s and 3.8 narrower than one measured band gap, though 0.3 above one edge of absorption."}, "notes": ["Coordinates of k are in the reciprocal axes of the conventional cell."], "values": {"band_gap_eV": 4.92, "gap_type": "indirect", "valence_top_at": "zone-boundary point k = (0.5, 0.5, 0)", "conduction_bottom_at": "Γ", "least_direct_gap_eV": 4.96, "least_direct_gap_at": "zone-boundary point k = (0.5, 0.5, −0.5)", "band_gap_with_spin_orbit_eV": 4.92}, "structure": {"cell": {"a": 8.981, "b": 13.484, "c": 10.41, "beta": 100.66}, "sites": [["C", "8f", 0.0973, 0.0823, 0.1186], ["C", "8f", 0.1329, 0.1773, 0.9098], ["C", "8f", 0.1621, 0.1034, 1.0006], ["C", "8f", 0.1889, 0.4172, 0.145], ["C", "8f", 0.2099, 0.2986, 0.5168], ["H", "8f", -0.0071, 0.1243, 0.1155], ["H", "8f", 0.0537, 0.238, 0.9017], ["H", "8f", 0.0601, 0.3815, 0.7036], ["H", "8f", 0.0717, 0.0034, 0.1254], ["H", "8f", 0.1077, 0.4486, 0.1978], ["H", "8f", 0.1762, 0.1033, 0.2073], ["H", "8f", 0.1863, 0.4792, 0.4915], ["H", "8f", 0.2282, 0.2059, 0.7386], ["O", "4e", 0, 0.5756, 0.25], ["O", "8f", 0.1831, 0.3046, 0.6314], ["O", "8f", 0.1794, 0.3625, 0.4291], ["N", "8f", 0.2269, 0.1628, 0.8212], ["N", "8f", 0.2258, 0.4541, 0.0363]], "relaxed_in": "r²SCAN+rVV10", "starting_structure": "a measured one from the Crystallography Open Database"}, "ground_state": {"method": "r²SCAN+rVV10", "program": "dft", "energy_above_hull_meV_per_atom": 143, "band_gap_eV": 3.93, "magnetic_order": "none"}, "notes_on_the_results": {"notes": ["Spin–orbit coupling doesn't change the gap in r²SCAN on this structure, and so is taken not to change HSE06's."]}, "run_times": {"this_property": ["HSE06 single point with band energies (70 atoms, 12 k-points, bands at 3 k-points): 54 s on 16 vCPUs (Intel Xeon).", "r²SCAN single point, 2 runs (70 atoms): 5 s (18 k-points) and 34 s (63 k-points) on 16 vCPUs.", "r²SCAN single point with band energies, 2 runs (70 atoms, 18 k-points): 13 s (bands at 52 k-points) and 37 s (bands at 33 k-points) on 16 vCPUs.", "r²SCAN+SOC single point with band energies (70 atoms, 18 k-points, with a search for the band edges over many further k-points): 36 s on 16 vCPUs (Intel Xeon).", "Together these used 48 vCPU-minutes.", "Of these, the runs added for a study of the band edges with spin–orbit coupling (methods run: r²SCAN, r²SCAN+SOC) used 33 vCPU-minutes.", "A calculation may also rest on runs that weren't added for it."]}}